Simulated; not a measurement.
{"formula": "Ru2RhPt", "space_group": "Pmma", "property": "orbital make-up of the electronic states", "method": {"name": "r²SCAN, with Löwdin's projections of the states", "program": "our DFT code", "known_error": "In our tests on 61 crystals, our DFT code and VASP agreed within 0.05 eV on a centre and 1 point on a share nine times in ten, but another choice of orbitals often changes a share by 10 to 60% of itself, and typically moves a centre by 0.1 eV, or by 0.3 for an early metal's d and 0.7 for a metal's p."}, "notes": ["Our DFT code projects the states on free atoms' orbitals, made orthogonal by Löwdin's method, and our own script averages over energy, so counts and shares are approximate.", "A shell's centre is the mean energy of the middle 80% of its filled states, over all its element's atoms, and its marks are the means around their 10% and 90% points. Its count includes its share of the bonds, so a formally empty shell has one too.", "Energies are from the Fermi level, and states are counted down to −12 eV. A shell may have gaps between its marks, so its centre is a mean and needn't be a level. Weight in a distant band can pull a mark far out, and the centre too.", "Densities of states are of both spins, and are converged to about 5%, except beside narrow peaks and in dips. Those at the Fermi level are averaged over about 0.1 eV, so beside a steep edge they take in its tail.", "The rest of the states lies in shells that aren't named, such as most elements' outer s, or in no orbital, as between the atoms. Most metals' empty p shells aren't projected on, so their neighbours' counts and shares take in part of that weight.", "These states are calculated without spin–orbit coupling, which would split Pt 5d."], "structure": {"cell": {"a": 3.811, "b": 3.815, "c": 7.696}, "sites": [["Ru", "2e", 0.25, 0, 0.1177], ["Ru", "2f", 0.25, 0.5, 0.8826], ["Rh", "2e", 0.25, 0, 0.6318], ["Pt", "2f", 0.25, 0.5, 0.3688]], "relaxed_in": "r²SCAN", "starting_structure": "a calculated one from the Alexandria database"}, "values": {"filled_shells": {"Ru 4d": {"electrons_per_atom": 7.1, "centre_eV": -3.2, "lower_mark_eV": -5.8, "upper_mark_eV": -0.7}, "Rh 4d": {"electrons_per_atom": 8.2, "centre_eV": -2.88, "lower_mark_eV": -5.8, "upper_mark_eV": -0.6}, "Pt 5d": {"electrons_per_atom": 8.8, "centre_eV": -3.96, "lower_mark_eV": -6.1, "upper_mark_eV": -1.1}}, "states_at_the_fermi_level_per_eV_per_atom": 1.06, "mean_states_per_eV_per_atom_in_ranges_from_the_fermi_level": {"−1.5 to 0 eV": 1.15, "−0.3 to 0 eV": 1.09, "0 to 0.3 eV": 0.97, "0 to 1.5 eV": 1.1}, "shares_at_the_fermi_level_percent": {"Ru 4d": 50, "Rh 4d": 26, "Pt 5d": 17, "the rest": 7}, "states_at_the_fermi_level_per_eV_per_atom_of_its_element": {"Ru 4d": 1.05, "Rh 4d": 1.12, "Pt 5d": 0.72}}, "ground_state": {"method": "r²SCAN", "program": "our DFT code", "energy_above_hull_meV_per_atom": 16, "magnetic_order": "none"}, "notes_on_the_results": {"notes": ["Within 1.5 eV of the Fermi level the density of states, per eV and atom and averaged over about 0.1 eV, is highest (1.48) at +0.95 eV. Within 1.5 eV of the Fermi level it is lowest (0.85) at +0.35 eV."]}, "run_times": {"this_property": ["Our DFT code, r²SCAN single point with density of states (8 atoms, 405 k-points, 2,601-point k-mesh for the density of states): 25 s on 16 vCPUs (AMD EPYC)."]}}